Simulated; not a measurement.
{"formula": "Mn3P", "space_group": "I-4", "property": "relaxed structure and formation energy", "method": {"name": "r²SCAN", "program": "dft", "known_error": "On magnetic metals in our tests, it missed measured formation enthalpies by 0.08 eV per atom and volumes by 2% on average. Its competing phases and elements may have used any of our builds. Put on one zero, their energies agreed within 0.13 meV per atom in nine of ten, but about one magnetic run in fifty ended in another state."}, "notes": ["A learned potential took the relaxation's first steps, and DFT finished it. No distortion of lower symmetry was looked for, except any that an order of spins or orbitals brings, so the crystal may be unstable against one.", "The hull is built from a list of measured and predicted phases of these elements, in the same method. Most of those were relaxed by a learned potential and then loosely by DFT, which in a few left the potential's cell as it was.", "In our tests the cohesive energies of 22 transition metals missed by 0.4 eV per atom on average, and a compound carries its elements' errors in proportion.", "The states at the Fermi level are averaged over about 0.1 eV.", "A label such as Mn1 counts that element's sites, in the structure's order.", "The formation energy is relative to antiferromagnetic δ-Mn (lower in r²SCAN than its usual form) and black P (measured enthalpies usually start from red P or else from white P, which lies higher).", "A real form can lie above another if it is made at high pressure or temperature. DFT can also misrank two forms, as r²SCAN puts rutile above anatase, and hcp Co above bcc.", "A non-collinear magnetic order, of which none was calculated, may be lower.", "r²SCAN can give a metal moments that are too large, or that the real one lacks, and can choose the wrong order.", "r²SCAN's large moments on Mn made several metals' volumes over 5% too large in our tests."], "caution": "Some of these results are doubtful; see the notes after them.", "values": {"formation_energy_eV_per_atom": -0.391, "energy_above_hull_meV_per_atom": 24, "cohesive_energy_eV_per_atom": 3.66, "band_gap_eV": 0.0, "states_at_fermi_level_per_eV_per_atom": 0.6, "unenhanced_sommerfeld_coefficient_mJ_per_K2_per_mol_of_atoms": 1.43, "density_g_per_cm3": 6.2, "volume_Å3_per_atom": 13.11, "magnetic_order": "antiferromagnetic", "kind_of_order_is_decided_in_this_method": true, "net_moment_μB_per_formula_unit": 0.0, "dimensions_of_bonding": 3, "is_polar": false, "nearest_neighbours_Å": {"Mn–P": 2.38}, "neighbours": {"Mn1": "4 P (2 at 2.39, 1 at 2.42 and 1 at 2.45 Å) and 8 Mn at 2.66 to 2.98 Å", "Mn2": "2 P at 2.43 and 2.49 Å and 12 Mn at 2.50 to 2.99 Å", "Mn3": "3 P (1 at 2.38, 1 at 2.48 and 1 at 2.52 Å) and 10 Mn at 2.66 to 2.99 Å", "P": "9 Mn at 2.38 to 2.52 Å"}, "lowest_mixture_of_other_formulas": [{"formula": "Mn2P", "space_group": "Pnma", "share_of_atoms": 0.75, "formation_energy_eV_per_atom": -0.553, "structure_is_by_analogy": true}, {"formula": "Mn", "share_of_atoms": 0.25}], "energy_above_that_mixture_meV_per_atom": 24}, "measured": ["Measured at an unlisted temperature: a = 9.178 Å and c = 4.608 Å (Zeitschrift für Physikalische Chemie, Abteilung B: Chemie der Elementarprozesse, Aufbau der Materie 38, 356, 1937; COD 1537683). Cells that old were often given in kX units, and so may be 0.2% too short. The relaxed volume is 8.1% larger. In the measured cell, the relaxed fractional coordinates put every atom within 0.14 Å of its measured place. One Mn atom's 2 nearest P in the measured crystal lie at a mean of 2.32 Å, and in the relaxed one the same atoms lie at a mean of 2.46 Å. Either the calculation or the measurement may be at fault, since published coordinates are often much less sure than the cell.", "The measured magnetic order is antiferromagnetic, helical, at 7 K, by neutron diffraction, on a single crystal (Kotegawa et al., arXiv:2001.07420, 2020).", "The measured Néel temperature is 30 K (quoted by Messegee et al., Chemistry of Materials, 2025).", "The measured Sommerfeld coefficient is 104 mJ/K² per mole of formula units (quoted by Messegee et al., Chemistry of Materials, 2025).", "A real order can be non-collinear, or repeat over a longer distance than any of the few arrangements that are calculated.", "Measured: density 6.7 g/cm³.", "Measured: density 6.698 g/cm³ (X-ray).", "Measured: volume 12.13 Å³/atom (diffraction)."], "structure": {"cell": {"a": 9.478, "c": 4.671}, "sites": [["Mn", "8g", 0.0327, 0.1439, 0.2382], ["Mn", "8g", 0.0794, 0.6054, 0.0075], ["Mn", "8g", 0.178, 0.7188, 0.4931], ["P", "8g", 0.0414, 0.2038, 0.7359]], "relaxed_in": "r²SCAN", "before_relaxation": {"source": "a measured one from the Crystallography Open Database", "space_group": "I-4", "cell": {"a": 9.178, "c": 4.608}, "sites": [["Mn", "8g", 0.03, 0.137, 0.25], ["Mn", "8g", 0.08, 0.609, 0], ["Mn", "8g", 0.164, 0.72, 0.5], ["P", "8g", 0.042, 0.21, 0.75]]}}, "notes_on_the_results": {"notes": ["Its volume ends 8% larger than in the measured structure from which it began, which is beyond the usual error.", "Through its 4 P, Mn1 shares edges with 7 Mn, and corners with 18 Mn (Mn–P–Mn 68 to 152°). Through its 2 P, Mn2 shares an edge with 1 Mn, and corners with 14 Mn (Mn–P–Mn 70 to 145°). Through its 3 P, Mn3 shares edges with 3 Mn, and corners with 18 Mn (Mn–P–Mn 68 to 144°).", "Another structure of this formula, one built by analogy with a form of V₃P, in space group P4_2/n, lies 21 meV per atom below the crystal. That structure has a formation energy of −0.412 eV per atom and 12.8 Å³ per atom, and is listed with 32 atoms in its primitive cell. On its own mesh of k-points, that structure's gap is zero in r²SCAN (a full calculation may find another magnetic order, and a gap that differs by about 1 eV).", "The Mn₂P in the mixture lies 18 meV per atom below a measured form, which is in space group P-62m (COD 1539073).", "The relaxed crystal is itself among the listed phases, one from the Materials Project, and the Materials Project or the COD lists a sample in its space group."]}, "run_times": {"relaxation_and_ground_state": ["r²SCAN single point, 15 runs (spin-polarised): from 20 s (16 atoms, 48 k-points) to 6.9 min (16 atoms, 320 k-points, light settings) on 4 vCPUs, summing to 36 min.", "r²SCAN single point, 51 runs (spin-polarised): from 21 s (32 atoms, 160 k-points, light settings) to 2.1 min (32 atoms, 324 k-points) on 16 vCPUs, summing to 43 min.", "r²SCAN single point, 11 runs (spin-polarised): from 3 s (32 atoms, 160 k-points, light settings) to 7 s (16 atoms, 648 k-points) on one H100 GPU, summing to 45 s.", "r²SCAN relaxation, 3 runs (16 atoms, spin-polarised): from 4 s (180 k-points, 2 steps) to 6 s (320 k-points, 8 steps) on one H100 GPU, summing to 16 s.", "r²SCAN relaxation, 3 runs (spin-polarised): from 36 s (16 atoms, 180 k-points, 6 steps) to 1.8 min (32 atoms, 90 k-points, 7 steps) on 16 vCPUs, summing to 3.6 min.", "r²SCAN single point with band energies (32 atoms, 324 k-points, bands at 97 k-points, spin-polarised): 2.1 min on 16 vCPUs (AMD EPYC).", "Together these used 15 vCPU-hours and 61 s of an H100."]}}